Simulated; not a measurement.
{"formula": "Rb2PoBr2Cl4", "space_group": "I4/m", "property": "electric field gradients and quadrupole couplings", "method": {"name": "r²SCAN+rVV10", "program": "dft", "known_error": "In our tests on 74 crystals, 83 quadrupole couplings of various elements lay typically 10% from the measured ones, and within 25% four times in five, though small ones can be far off."}, "notes": ["The gradients are for atoms at rest. Vzz is the tensor's principal value of largest size. A coupling is the size of eQVzz/h, for the isotope's tabulated quadrupole moment Q (Stone, IAEA, INDC(NDS)-0833, 2021).", "Spin–orbit coupling is left out, which can move the gradients at and beside Po. In our tests it moved some heavy elements' by next to nothing, and Bi's in Bi₂Se₃ by over half.", "We haven't compared a gradient at Po with measurement, so the known error doesn't cover it.", "The remaining notes are on the crystal's structure and ground state.", "Nearly all the compounds of Po from which the hull is built are copies of like elements' compounds, so a missing competing phase is likelier than usual.", "Without spin–orbit coupling, the gap in r²SCAN+rVV10 of a compound of Pb, Bi or Po can be far wider than the real one, as it is in PbTe and Bi₂Te₃.", "With spin–orbit coupling a gap in r²SCAN+rVV10 is usually too narrow, so it needn't be nearer the real one than the gap without."], "structure": {"cell": {"a": 7.284, "c": 10.787}, "sites": [["Rb", "4d", 0, 0.5, 0.25], ["Po", "2a", 0, 0, 0], ["Br", "4e", 0, 0, 0.2563], ["Cl", "8h", 0.2018, 0.2955, 0]], "relaxed_in": "r²SCAN+rVV10", "starting_structure": "a guess, made by putting other elements into another crystal's structure, with its cell estimated from like compounds, by learned potentials and a fit to DFT's volumes"}, "values": {"sites": {"Rb": {"Vzz_1e21_V_per_m2": -1.25, "asymmetry": 0.0, "isotope": "87Rb", "quadrupole_coupling_size_MHz": 4.04, "highest_NQR_line_MHz": 2.02}, "Po": {"Vzz_1e21_V_per_m2": -16.5, "asymmetry": 0.0}, "Br": {"Vzz_1e21_V_per_m2": 30.4, "asymmetry": 0.0, "isotope": "79Br", "quadrupole_coupling_size_MHz": 227, "highest_NQR_line_MHz": 114}, "Cl": {"Vzz_1e21_V_per_m2": 14.1, "asymmetry": 0.05, "Vzz_axis": "at right angles to c (towards a neighbouring Po)", "isotope": "35Cl", "quadrupole_coupling_size_MHz": 27.8, "highest_NQR_line_MHz": 13.9}}}, "ground_state": {"method": "r²SCAN+rVV10", "program": "dft", "energy_above_hull_meV_per_atom": 0, "magnetic_order": "none"}, "notes_on_the_results": {"notes": ["Among the atoms of Cl, Vzz lies along 2 different directions.", "By Löwdin's projections, Cl's p orbital along the axis of Vzz holds 1.65 electrons, and the two across it 1.94 each on average. These counts move charge from anions to cations, so they compare only between sites with like neighbours, and to about 0.03 electron. In our tests such counts followed large changes of a gradient, but not always those of about 10%."]}, "run_times": {"this_property": ["r²SCAN+rVV10 single point with electric field gradients (9 atoms, 5×5×5 k-mesh): 17 s on 4 vCPUs (AMD EPYC).", "r²SCAN+rVV10 single point (9 atoms, 5×5×5 k-mesh): 28 s on 4 vCPUs (Intel Xeon).", "Together these used 3.0 vCPU-minutes."]}}